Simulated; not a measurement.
{"title": "The resistivity that dilute N adds to Ni5Al3", "method": "Plane-wave PAW DFT in our DFT code, at 570 eV with a Fermi–Dirac smearing of 0.1 eV. In a small cell of 64 sites, r²SCAN relaxed each defect from one or more shaken starts with no symmetry, and the lowest end was searched for lower electronic and magnetic states in each functional but LAK, which is run without spin, and only where r²SCAN finds no moment. A moment that gains under 0.01 eV is dropped. That form, and up to two within 0.2 eV of it, were then relaxed with their symmetry held in a large cell of 192 sites at the crystal's own lattice, which chose between them. The resistivity is that of a lone defect in the infinite metal, to all orders in the large cell's self-consistent potential (on 4×4×4 k-points), and is averaged over its equivalent sites and orientations. One at.% is one defect for each 100 of the crystal's atoms. At the Al site 4j, a separate search in that small cell began with the guest in holes beside the empty site, or in the place of an unlike neighbour that had moved onto it. A few of its lowest new ends were further starts, and were ranked in the large cell too. One is taken if it's lower by about 0.02 eV or more. PBEsol, RPBE and LAK take the same structure, scaled to their own volume of the crystal. It's the cold, dilute limit, with no phonons, clusters or Kondo effect, and with no spin–orbit coupling unless that is named.", "our tests": "In our r²SCAN tests on about ten symmetric defects in six good metals, a denser mesh or a smearing of 0.04 eV changed the resistivity by at most 2%, and a cell of half the size by at most 4% (or 5% for one very weak scatterer). On 28 impurities' places, about twice as many fresh starts of the same kinds found nothing lower by more than about 0.01 eV, but other kinds of start often did. The functionals' spread is no bound on the error. Every guest between the sites also had a separate search, which began with it in a host atom's place. That found a lower form for about one in twelve, all in compounds, and their records give that form or tell of it. About half of all the guests between the sites also had a wider search in VASP, which led to a form lower than ours for about 4% of them, so some of the rest probably have one too. Where H, B, C, N, O, F, P, S, Cl or Ar stands for a host atom, it was also searched from farther off that site. That found a lower form or pair at about one site in five, as their records say. Other guests had that search only in a few roomy hosts. About 600 of the searched sites also had a wider search in VASP, which led to a still lower form or pair at about 4% of them, so some of the rest probably have one too.", "lab check": "This method passed its lab check on elemental metals. The main method differed from the measured residual resistivities of 67 solutes and vacancies, in 12 elemental metals, by 30% on average, where our limit for passing is 35%. The 6 vacancies were off by a factor of 1.6 on average (5 too high), and the 12 solutes in cobalt by a factor of 1.6 on average (11 too low). The worst was a magnetic solute, too low by a factor of 4.9 in r²SCAN, but within a quarter in three other functionals. The main method differed from 6 less certain values, among them Ru's only two, by a factor of 2.3 on average. We found no measurement for Rh, Ir or a compound.", "host": {"formula": "Ni5Al3", "structure": "space group Cmmm", "space group": "Cmmm (65)", "a, b and c in r²SCAN, Å": [6.561, 7.413, 3.732]}, "defects": [{"defect": "N between the sites", "the added resistivity in the dilute limit, in µΩ·cm per at.%, as a mean over directions": {"r²SCAN": 27.2, "PBEsol": 26.1, "RPBE": 26.1, "LAK": 28.8}, "the methods' range, as % of their mean": 10, "that resistivity along each axis, in r²SCAN": {"a": 18.9, "b": 41.3, "c": 21.4}, "that resistivity from the small cell, in r²SCAN": {"relaxed": 26.2}, "the relaxed defect, in r²SCAN": {"nearest atoms' distances from it, Å (and those of their sites in the perfect crystal)": ["1 Ni at 1.85 (1.79)", "2 Ni at 1.88 (1.64)", "2 Al at 1.93 (1.87)", "1 Al at 1.94 (1.92)"], "largest move of a host atom, Å": 0.24, "swelling of the crystal at a fixed number of sites, Å³, from the stress": 8.6, "Bader charge, e": -2.04}, "search": {"starts": 11, "of which ended in this form": 2, "next lowest ends, in r²SCAN": [{"eV higher, in the large cell": 0.08, "nearest atoms": {"Al": 2, "Ni": 4}, "shortest distance, Å": 1.84}, {"eV higher, in the large cell": 0.05, "nearest atoms": {"Al": 2, "Ni": 4}, "shortest distance, Å": 1.86}, {"eV higher, in the small cell": 0.12, "nearest atoms": {"Ni": 5, "Al": 1}, "shortest distance, Å": 1.84}]}}, {"defect": "N bound to a vacancy on the Al site 2b", "the added resistivity in the dilute limit, in µΩ·cm per at.%, as a mean over directions": {"r²SCAN": 36.4, "PBEsol": 34.6, "RPBE": 35.2, "LAK": 39.5}, "the methods' range, as % of their mean": 13, "that resistivity along each axis, in r²SCAN": {"a": 31.3, "b": 49.4, "c": 28.5}, "that resistivity from the small cell, in r²SCAN": {"relaxed": 36.5, "with the host's atoms left on their sites": 36.5}, "the relaxed defect, in r²SCAN": {"nearest atoms' distances from it, Å (and those of their sites in the perfect crystal)": ["1 Ni at 1.83 (1.79)", "2 Ni at 1.83 (1.87)", "2 Ni at 1.84 (1.86)"], "largest move of a host atom, Å": 0.1, "distance from the site's middle, Å": 1.49, "swelling of the crystal at a fixed number of sites, Å³, from the stress": 0.1}, "search": {"starts": 6, "of which ended in this form": 2, "next lowest ends, in r²SCAN": [{"eV higher, in the small cell": 0.82, "nearest atoms": {"Al": 1, "Ni": 4}, "shortest distance, Å": 1.91}, {"eV higher, in the small cell": 0.88, "nearest atoms": {"Ni": 5, "Al": 1}, "shortest distance, Å": 1.94}, {"eV higher, in the small cell": 1.32, "nearest atoms": {"Ni": 5, "Al": 1}, "shortest distance, Å": 1.79}]}}, {"defect": "N begun on the Al site 4j, with a host atom displaced", "the added resistivity in the dilute limit, in µΩ·cm per at.%, as a mean over directions": {"r²SCAN": 50.0, "PBEsol": 47.2, "RPBE": 47.7, "LAK": 53.7}, "the methods' range, as % of their mean": 13, "that resistivity along each axis, in r²SCAN": {"a": 38.9, "b": 75.8, "c": 35.4}, "that resistivity from the small cell, in r²SCAN": {"relaxed": 48.1, "with the host's atoms left on their sites": 29.5}, "the relaxed defect, in r²SCAN": {"nearest atoms' distances from it, Å (and those of their sites in the perfect crystal)": ["1 Ni at 1.79 (3.87)", "1 Ni at 1.88 (1.79)", "1 Ni at 1.89 (1.85)", "2 Ni at 1.89 (1.87)", "1 Al at 1.92 (1.75)"], "largest move of a host atom, Å": 2.28, "distance from the site's middle, Å": 1.53, "swelling of the crystal at a fixed number of sites, Å³, from the stress": 1.3}, "search": {"starts": 9, "of which ended in this form": 2, "next lowest ends, in r²SCAN": [{"eV higher, in the large cell": 0.06, "nearest atoms": {"Ni": 4, "Al": 1}, "shortest distance, Å": 1.84}, {"eV higher, in the small cell": 0.32, "nearest atoms": {"Ni": 3, "Al": 2}, "shortest distance, Å": 1.79}, {"eV higher, in the small cell": 0.46, "nearest atoms": {"Ni": 4, "Al": 1}, "shortest distance, Å": 1.85}]}, "doubts": ["Some of these results are doubtful; see the notes after them."], "notes_on_the_results": {"doubts": ["A host atom has moved 2.28 Å from its site, so the name says only how the defect began, and the method is less reliable for it."]}}, {"defect": "N bound to a vacancy on the Ni site 2a", "the added resistivity in the dilute limit, in µΩ·cm per at.%, as a mean over directions": {"r²SCAN": 38.4, "PBEsol": 36.2, "RPBE": 36.2, "LAK": 41.7}, "the methods' range, as % of their mean": 14, "that resistivity along each axis, in r²SCAN": {"a": 28.4, "b": 50.6, "c": 36.2}, "that resistivity from the small cell, in r²SCAN": {"relaxed": 37.7, "with the host's atoms left on their sites": 40.1}, "the relaxed defect, in r²SCAN": {"nearest atoms' distances from it, Å (and those of their sites in the perfect crystal)": ["2 Al at 1.87 (1.87)", "2 Ni at 1.87 (1.65)", "1 Al at 1.97 (2.02)"], "largest move of a host atom, Å": 0.23, "distance from the site's middle, Å": 1.69, "swelling of the crystal at a fixed number of sites, Å³, from the stress": 5.0, "Bader charge, e": -2.09}, "search": {"starts": 6, "of which ended in this form": 2, "next lowest ends, in r²SCAN": [{"eV higher, in the large cell": 0.12, "nearest atoms": {"Ni": 4, "Al": 1}, "shortest distance, Å": 1.85}, {"eV higher, in the small cell": 0.99, "nearest atoms": {"Al": 2, "Ni": 4}, "shortest distance, Å": 1.86}]}}, {"defect": "N bound to a vacancy on the Ni site 4e", "the added resistivity in the dilute limit, in µΩ·cm per at.%, as a mean over directions": {"r²SCAN": 39.3, "PBEsol": 37.5, "RPBE": 37.7, "LAK": 41.4}, "the methods' range, as % of their mean": 10, "that resistivity along each axis, in r²SCAN": {"a": 28.4, "b": 60.6, "c": 28.8}, "that resistivity from the small cell, in r²SCAN": {"relaxed": 39.9, "with the host's atoms left on their sites": 37.9}, "the relaxed defect, in r²SCAN": {"nearest atoms' distances from it, Å (and those of their sites in the perfect crystal)": ["1 Ni at 1.84 (1.78)", "2 Al at 1.89 (1.88)", "1 Al at 1.89 (1.94)", "1 Ni at 1.90 (1.77)"], "largest move of a host atom, Å": 0.22, "distance from the site's middle, Å": 1.51, "swelling of the crystal at a fixed number of sites, Å³, from the stress": 3.8, "Bader charge, e": -2.05}, "search": {"starts": 6, "of which ended in this form": 2, "next lowest ends, in r²SCAN": [{"eV higher, in the large cell": 0.22, "nearest atoms": {"Ni": 2, "Al": 3}, "shortest distance, Å": 1.89}, {"eV higher, in the small cell": 0.22, "nearest atoms": {"Ni": 4, "Al": 1}, "shortest distance, Å": 1.8}]}}, {"defect": "N bound to a vacancy on the Ni site 4h", "the added resistivity in the dilute limit, in µΩ·cm per at.%, as a mean over directions": {"r²SCAN": 37.0, "PBEsol": 35.5, "RPBE": 35.9, "LAK": 38.6}, "the methods' range, as % of their mean": 8, "that resistivity along each axis, in r²SCAN": {"a": 28.8, "b": 52.3, "c": 29.8}, "that resistivity from the small cell, in r²SCAN": {"relaxed": 37.3, "with the host's atoms left on their sites": 33.8}, "the relaxed defect, in r²SCAN": {"nearest atoms' distances from it, Å (and those of their sites in the perfect crystal)": ["2 Al at 1.85 (1.88)", "1 Ni at 1.91 (1.68)", "2 Al at 1.99 (2.08)"], "largest move of a host atom, Å": 0.23, "distance from the site's middle, Å": 1.26, "swelling of the crystal at a fixed number of sites, Å³, from the stress": 1.9, "Bader charge, e": -2.38}, "search": {"starts": 7, "of which ended in this form": 1, "next lowest ends, in r²SCAN": [{"eV higher, in the large cell": 0.1, "nearest atoms": {"Ni": 3, "Al": 3}, "shortest distance, Å": 1.85}, {"eV higher, in the large cell": 0.19, "nearest atoms": {"Ni": 2, "Al": 3}, "shortest distance, Å": 1.85}]}}], "where it sits": {"about": "Each place's energy over the lowest one's, in eV, with any host atom that it replaces returned to the crystal. Vibrations are left out, and this doesn't say how much dissolves. The energies depend on the host's chemical potentials, and are given at the two outer bounds, where one of its own point defects costs nothing. A compound that forms a second phase first can stop an eV or more short of either. A functional is left out if those defects lack it, or if in it they would form by themselves. A place that is lowest at both bounds is lowest at any composition, and otherwise these don't settle it.", "at the bound that is rich in Ni": {"between the sites": {"r²SCAN": 0.0, "PBEsol": 0.0, "RPBE": 0.0}, "bound to a vacancy on the Al site 2b": {"r²SCAN": 0.42, "PBEsol": 0.35, "RPBE": 0.34}, "begun on the Al site 4j, with a host atom displaced": {"r²SCAN": 0.84, "PBEsol": 0.83, "RPBE": 0.81}, "bound to a vacancy on the Ni site 2a": {"r²SCAN": 1.02, "PBEsol": 1.12, "RPBE": 0.9}, "bound to a vacancy on the Ni site 4e": {"r²SCAN": 0.51, "PBEsol": 0.54, "RPBE": 0.43}, "bound to a vacancy on the Ni site 4h": {"r²SCAN": 0.43, "PBEsol": 0.42, "RPBE": 0.33}}, "at the bound that is rich in Al": {"between the sites": {"r²SCAN": 0.0, "PBEsol": 0.0, "RPBE": 0.0}, "bound to a vacancy on the Al site 2b": {"r²SCAN": 0.98, "PBEsol": 0.92, "RPBE": 0.88}, "begun on the Al site 4j, with a host atom displaced": {"r²SCAN": 1.4, "PBEsol": 1.4, "RPBE": 1.35}, "bound to a vacancy on the Ni site 2a": {"r²SCAN": 0.69, "PBEsol": 0.77, "RPBE": 0.58}, "bound to a vacancy on the Ni site 4e": {"r²SCAN": 0.18, "PBEsol": 0.2, "RPBE": 0.11}, "bound to a vacancy on the Ni site 4h": {"r²SCAN": 0.1, "PBEsol": 0.08, "RPBE": 0.01}}, "halfway between those": {"between the sites": {"r²SCAN": 0.0, "PBEsol": 0.0, "RPBE": 0.0}, "bound to a vacancy on the Al site 2b": {"r²SCAN": 0.7, "PBEsol": 0.64, "RPBE": 0.61}, "begun on the Al site 4j, with a host atom displaced": {"r²SCAN": 1.12, "PBEsol": 1.12, "RPBE": 1.08}, "bound to a vacancy on the Ni site 2a": {"r²SCAN": 0.85, "PBEsol": 0.95, "RPBE": 0.74}, "bound to a vacancy on the Ni site 4e": {"r²SCAN": 0.34, "PBEsol": 0.37, "RPBE": 0.27}, "bound to a vacancy on the Ni site 4h": {"r²SCAN": 0.26, "PBEsol": 0.25, "RPBE": 0.17}}}, "series": ["The resistivity of N between the sites in conductors for wiring", "The resistivity of foreign atoms between the sites of Ni5Al3", "The resistivity of N in place of an atom in conductors for wiring", "The resistivity of foreign atoms on the Al site 2b of Ni5Al3", "The resistivity of foreign atoms on the Al site 4j of Ni5Al3", "The resistivity of foreign atoms on the Ni site 2a of Ni5Al3", "The resistivity of foreign atoms on the Ni site 4e of Ni5Al3", "The resistivity of foreign atoms on the Ni site 4h of Ni5Al3"], "structures, in r²SCAN": {"crystal": {"primitive vectors, Å": [[0.0, 0.0, 3.7325], [3.2806, -3.7065, 0.0], [3.2806, 3.7065, 0.0]], "atoms, Å": ["Al 3.2806 0 0", "Al 3.2806 -2.067 1.8662", "Al 3.2806 2.067 1.8662", "Ni 0 0 0", "Ni 1.6403 1.8533 0", "Ni 1.6403 -1.8533 0", "Ni 1.8121 0 1.8662", "Ni 4.749 0 1.8662"], "supercell, in primitive vectors": [[-3, 1, -1], [3, 1, -1], [0, -1, -3]]}, "N between the sites": {"place in the crystal, Å": [3.281, 1.916, 0.0], "nearest atoms, from there": ["N 0 0 0", "Ni 0 1.847 0", "Ni -1.88 -0.042 0", "Ni 1.88 -0.042 0", "Al 0 0.126 1.927", "Al 0 0.126 -1.927", "Al 0 -1.939 0", "Ni -1.501 -1.952 1.886", "Ni 1.501 -1.952 1.886", "Ni -1.501 -1.952 -1.886", "Ni 1.501 -1.952 -1.886", "Ni -1.839 1.812 -1.876", "Ni 1.839 1.812 1.876", "Ni -1.839 1.812 1.876", "Ni 1.839 1.812 -1.876", "Al 3.326 1.851 0", "Al -3.326 1.851 0", "Al -3.315 -0.281 -1.906", "Al 3.315 -0.281 1.906", "Al -3.315 -0.281 1.906", "Al 3.315 -0.281 -1.906", "Ni 3.325 -1.963 0", "Ni -3.325 -1.963 0", "Al 0 3.447 -1.876", "Al 0 3.447 1.876", "Ni 1.631 3.674 0", "Ni -1.631 3.674 0"]}, "N bound to a vacancy on the Al site 2b": {"place in the crystal, Å": [3.281, 0.0, 0.0], "nearest atoms, from there": ["N -1.495 0 0", "Ni 1.453 0 1.767", "Ni 1.453 0 -1.767", "Ni -1.428 0 1.825", "Ni -1.428 0 -1.825", "Ni -1.622 1.836 0", "Ni -1.622 -1.836 0", "Ni 1.645 -1.841 0", "Ni 1.645 1.841 0", "Al 0.041 -2.065 1.853", "Al 0.041 2.065 1.853", "Al 0.041 -2.065 -1.853", "Al 0.041 2.065 -1.853", "Ni 3.283 0 0", "Ni -3.33 0 0", "Ni 0.005 -3.692 0", "Ni 0.005 3.692 0", "Al 0.048 0 3.701", "Al 0.048 0 -3.701", "Al 3.27 -1.631 -1.861", "Al 3.27 -1.631 1.861", "Al 3.27 1.631 1.861", "Al 3.27 1.631 -1.861", "Al -3.323 1.665 -1.903", "Al -3.323 -1.665 1.903", "Al -3.323 1.665 1.903", "Al -3.323 -1.665 -1.903"]}, "N begun on the Al site 4j, with a host atom displaced": {"place in the crystal, Å": [3.281, -2.067, 1.866], "nearest atoms, from there": ["Ni -0.087 0.259 0", "N -0.03 -1.527 0", "Ni 1.858 -1.6 0", "Ni 1.643 0.263 -1.852", "Ni 1.643 0.263 1.852", "Ni 0.003 -1.633 -1.882", "Ni 0.003 -1.633 1.882", "Ni -1.902 -1.631 0", "Ni -1.711 0.136 1.953", "Ni -1.711 0.136 -1.953", "Ni 1.487 2.133 0", "Al -0.209 2.018 1.685", "Al -0.209 2.018 -1.685", "Al -3.113 0.524 0", "Al 3.283 0.453 0", "Al -0.002 -3.444 0", "Al -0.002 0.005 3.724", "Al -0.002 0.005 -3.724", "Al 3.273 -1.625 -1.889", "Al 3.273 -1.625 1.889", "Al -3.31 -1.665 1.904", "Al -3.31 -1.665 -1.904", "Al -0.029 4.175 0", "Ni -3.227 2.085 1.884", "Ni -3.227 2.085 -1.884", "Ni 1.654 -3.51 -1.881", "Ni 1.654 -3.51 1.881"]}, "N bound to a vacancy on the Ni site 2a": {"place in the crystal, Å": [0.0, 0.0, 0.0], "nearest atoms, from there": ["N 0 1.691 0", "Al 0 -1.581 1.825", "Al 0 -1.581 -1.825", "Al 0 1.57 -1.866", "Al 0 1.57 1.866", "Ni -1.626 -1.845 0", "Ni 1.626 -1.845 0", "Ni 1.869 1.814 0", "Ni -1.869 1.814 0", "Ni -1.89 -0.02 -1.906", "Ni 1.89 -0.02 1.906", "Ni -1.89 -0.02 1.906", "Ni 1.89 -0.02 -1.906", "Al 3.332 -0.062 0", "Al -3.332 -0.062 0", "Al 0 3.661 0", "Al 0 -3.685 0", "Ni 0 -0.004 3.703", "Ni 0 -0.004 -3.703", "Al -3.29 -2.079 -1.867", "Al 3.29 -2.079 1.867", "Al -3.29 -2.079 1.867", "Al 3.29 -2.079 -1.867", "Al -3.322 2.065 -1.901", "Al 3.322 2.065 1.901", "Al -3.322 2.065 1.901", "Al 3.322 2.065 -1.901"]}, "N bound to a vacancy on the Ni site 4e": {"place in the crystal, Å": [1.64, 1.853, 0.0], "nearest atoms, from there": ["N -1.511 -0.078 0", "Al -1.422 1.814 0", "Al 1.548 -1.852 0", "Al 1.57 0.216 1.839", "Al 1.57 0.216 -1.839", "Ni 1.583 1.853 0", "Al -1.542 -0.181 -1.889", "Al -1.542 -0.181 1.889", "Ni -1.612 -1.911 0", "Ni 0.202 -1.938 1.939", "Ni 0.202 -1.938 -1.939", "Ni -0.136 1.969 -1.98", "Ni -0.136 1.969 1.98", "Ni 3.22 -0.006 0", "Ni -3.412 0.013 0", "Ni 0.015 0.007 3.723", "Ni 0.015 0.007 -3.723", "Ni 0.029 3.745 0", "Ni -0.009 -3.748 0", "Ni 3.065 -1.847 1.84", "Ni 3.065 -1.847 -1.84", "Ni -3.091 1.875 -1.834", "Ni -3.091 1.875 1.834", "Ni 3.423 1.839 1.856", "Ni 3.423 1.839 -1.856", "Al -1.643 -3.519 1.878", "Al -1.643 -3.519 -1.878"]}, "N bound to a vacancy on the Ni site 4h": {"place in the crystal, Å": [1.812, 0.0, 1.866], "nearest atoms, from there": ["N 1.256 0 0", "Al 1.276 0 1.846", "Al 1.276 0 -1.846", "Al -1.685 -1.58 0", "Al -1.685 1.58 0", "Al 1.375 -1.987 0", "Al 1.375 1.987 0", "Ni -1.783 0 1.897", "Ni -1.783 0 -1.897", "Ni -0.236 1.944 1.965", "Ni -0.236 -1.944 1.965", "Ni -0.236 1.944 -1.965", "Ni -0.236 -1.944 -1.965", "Ni 3.17 0 0", "Ni -3.545 0 0", "Ni -0.347 -3.687 0", "Ni -0.347 3.687 0", "Ni -0.037 0 3.755", "Ni -0.037 0 -3.755", "Ni 3.113 1.824 1.853", "Ni 3.113 -1.824 -1.853", "Ni 3.113 1.824 -1.853", "Ni 3.113 -1.824 1.853", "Ni -3.41 -1.845 1.849", "Ni -3.41 -1.845 -1.849", "Ni -3.41 1.845 -1.849", "Ni -3.41 1.845 1.849"]}}, "run_times": ["r²SCAN relaxation of the perfect crystal in our DFT code (8 atoms): 43 s on 8 vCPUs (Intel Xeon).", "r²SCAN relaxations from several starts, without symmetry, in our DFT code, 7 runs (64 to 65 atoms): 534 to 2,463 s each on 16 vCPUs (AMD EPYC, Intel Xeon).", "r²SCAN relaxation in our DFT code, 13 runs (192 to 193 atoms): 217 to 1,169 s each on 16 vCPUs (AMD EPYC, AMD EPYC 9755, Intel Xeon, Intel Xeon 6975P-C, Intel Xeon Platinum 8375C).", "r²SCAN search for lower electronic states in our DFT code, 6 runs (64 to 65 atoms): 262 to 729 s each on 16 vCPUs (AMD EPYC, AMD EPYC 9R45, Intel Xeon, Intel Xeon 6975P-C).", "PBEsol stresses of the perfect crystal, for its volume, in our DFT code (8 atoms): 118 s on 8 vCPUs (Intel Xeon).", "PBEsol search for lower electronic states in our DFT code, 6 runs (64 to 65 atoms): 108 to 365 s each on 16 vCPUs (AMD EPYC, Intel Xeon, Intel Xeon 6975P-C, Intel Xeon Platinum 8488C).", "RPBE stresses of the perfect crystal, for its volume, in our DFT code (8 atoms): 117 s on 8 vCPUs (Intel Xeon).", "RPBE search for lower electronic states in our DFT code, 6 runs (64 to 65 atoms): 111 to 286 s each on 16 vCPUs (AMD EPYC, Intel Xeon, Intel Xeon 6975P-C).", "r²SCAN residual resistivity in our DFT code, 16 runs (64 to 193 atoms): 192 to 2,869 s each on 16 vCPUs (AMD EPYC, Intel Xeon, Intel Xeon 6975P-C, Intel Xeon Platinum 8259CL, Intel Xeon Platinum 8488C).", "PBEsol residual resistivity in our DFT code, 5 runs (192 to 193 atoms): 554 to 1,795 s each on 16 vCPUs (AMD EPYC, Intel Xeon, Intel Xeon 6975P-C).", "RPBE residual resistivity in our DFT code, 6 runs (192 to 193 atoms): 458 to 3,601 s each on 16 vCPUs (AMD EPYC, Intel Xeon, Intel Xeon 6975P-C, Intel Xeon Platinum 8488C).", "LAK stresses of the perfect crystal, for its volume, in our DFT code (8 atoms): 35 s on 8 vCPUs (AMD EPYC).", "LAK residual resistivity in our DFT code, 3 runs (192 to 193 atoms): 626 to 2,556 s each on 16 vCPUs (AMD EPYC, Intel Xeon).", "r²SCAN single point on the perfect supercell in our DFT code, 2 runs (64 to 192 atoms): 22 to 80 s each on 16 vCPUs (AMD EPYC).", "PBEsol single point on the perfect supercell in our DFT code (192 atoms): 76 s on 16 vCPUs (AMD EPYC).", "RPBE single point on the perfect supercell in our DFT code (192 atoms): 80 s on 16 vCPUs (AMD EPYC).", "r²SCAN stresses of the perfect crystal, for its volume, in our DFT code (8 atoms): 92 s on 8 vCPUs (AMD EPYC).", "PBEsol residual resistivity in our DFT code, in which at least one calculation stopped for want of memory: 271 s on 16 vCPUs (AMD EPYC).", "PBEsol residual resistivity in our DFT code (192 atoms): 23 s on one H100.", "LAK residual resistivity in our DFT code, in which at least one calculation stopped for want of memory, 3 runs: 466 to 1,022 s each on 16 vCPUs (Intel Xeon, Intel Xeon Platinum 8124M).", "LAK residual resistivity in our DFT code, 3 runs (192 atoms): 37 to 45 s each on one H100.", "r²SCAN residual resistivity in our DFT code, in which at least one calculation stopped for want of memory: 621 s on 16 vCPUs (Intel Xeon 6975P-C).", "r²SCAN residual resistivity in our DFT code (192 atoms): 40 s on one H100."]}